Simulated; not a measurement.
{"step": "Rh(acac)(CO)2* → Rh(CO)2* + acac*", "covered_by": "CO*, 13 in the cell, or 7.3 a nm²", "abbreviations": {"acac": "acetylacetonate, C5H7O2"}, "face": "Rh(211)", "about": "Part of a network of reactions for the thermal atomic layer deposition of Rh on itself. The slab was cut from the crystal at rev-vdW-DF2's lattice (a = 3.811 Å), and is 8.4 Å thick, with its lowest 50% of atoms held. It has (111) terraces three atoms wide, between (100) steps. In rev-vdW-DF2's tests of this slab with Cl, CO and an adatom, a finer k-mesh than the energies' moved an energy of adsorption by up to 0.02 eV (1.3%), a wider cell (where the site was the same) by 0.006 eV (0.4%), and more held layers by 0.03 eV (1.7%), where the percentages are of those energies' mean size. The clean slab has no moment in rev-vdW-DF2, but r²SCAN+rVV10 has a magnetic state that is 2 meV an atom lower, which isn't used.", "method": "Plane-wave PAW DFT in our DFT code. rev-vdW-DF2 made the structures and vibrations, from starts that learned potentials proposed, and r²SCAN+rVV10, optB88-vdW and RPBE are single points on those structures. optB88-vdW is close kin to rev-vdW-DF2, so their agreement shows little. RPBE has no dispersion, so it binds large fragments too weakly, to the slab and to each other. A star marks what is adsorbed. Energies are electronic, with no zero-point energy unless they say so. PET-MAD ran with D3 dispersion. The slab is Rh120, with its lowest 60 atoms held, in a cell of 1.78 nm² by 25 Å, with a dipole correction. Its k-mesh is 2×2 shifted for structures and 2×2 shifted for energies, which are extrapolated from a Gaussian smearing of 0.2 eV. Each energy had a search for lower electronic states. rev-vdW-DF2's also tested for a magnet, and the other methods have spin only where it found one. In a bond or a structure the slab's atoms are marked (s) and the layer's (l), and z is from the slab's highest atom under the layer alone. Atoms count as bonded within 1.22 times the sum of their covalent radii plus 0.1 Å, and hollows of different stacking aren't told apart. Wavenumbers are with the slab held still, so by the reduced mass the stretch of a bond to one of its atoms is too low, by up to about half where that atom is much the lighter. The layer is held still too, so the stretch of a heavy atom's bond to one of its light atoms can be several times too low. The layer's copies are spectators, and whatever the equation names is added to them. Every structure has that same count, which stay whole on the slab but are arranged anew, and its energy is taken against the layer alone, as its own search arranged it, which needn't be the lowest way. What is added can squeeze the spectators into the rest of a small cell, which can cost more than on a wide face at this coverage. Only a metal atom that is added, bare or in a complex, may bond to spectators, and not if one of its ligands is their like. Any other bond to one counts as another species, and so as another step. Whether such a layer would form, or last at a process's temperature, isn't tested here. Each reactant and product is at its lowest found, in a cell of its own with the whole layer. But Rh(acac)(CO)2* was sought by landing the free molecule, so a lower form may lie behind a barrier. A path may pass through such a form, and the values still count from the given one.", "the_layer_alone_in_rev-vdW-DF2": {"copies_by_their_bonds": {"C to 2 Rh": 9, "C to 3 Rh": 4}}, "search": "The learned potential PET-MAD began 32 scans, tried tops in 64 further arrangements of the spectators, and refined the lowest. DFT tried 3 of its lowest paths, and a lower one may exist. Moves between sites, of the spectators too, are taken to be faster than the step.", "known_errors": ["Against 15 barriers of small molecules on Ru, Rh, Ir and NiAl, derived from measurements (three are those of functionals that match molecular beams, one of them RPBE), the mean absolute error was 0.41 eV (46% of the mean size) in rev-vdW-DF2, 0.50 (55%) in r²SCAN+rVV10, 0.35 (39%) in optB88-vdW and 0.16 (18%) in RPBE. On average rev-vdW-DF2 put the 7 from the gas 0.56 eV (77%) too low, the 5 splittings on the surface 0.29 eV (31%) too low and the 3 recombinations 0.28 eV (22%) too high. In rev-vdW-DF2, 29 differences between them of over 0.2 eV (0.87 on average) were 58% off, and 86% had the right sign. So rev-vdW-DF2 missed our pass mark (0.2 eV and 25%, with differences under 50% off and 85% right in sign). RPBE met it. Trends between faces are barely tested. No measured case had a halogen, a precursor or a large ligand, or was on Mo or a silicide.", "In all 26 whole reactions that were checked against tabulated enthalpies (of metal halides, carbonyls and RuO₄), all four methods put the way from the gaseous precursor to the film too far uphill, by a mean 1.6 to 1.9 eV a molecule (47% to 57% of the mean size). Their spread doesn't show this error, and how it's shared among the steps is unknown.", "That check is of clean faces. Among spectators only two values were checked, water's binding among O on Ru and CO's barrier to burning among O on Rh (with 0.44 of a layer, against the measured 0.5), and the mean absolute error was 0.18 eV (20% of the mean size) in rev-vdW-DF2, 0.33 (37%) in r²SCAN+rVV10, 0.18 (21%) in optB88-vdW and 0.27 (30%) in RPBE. These are too few for a pass.", "A lower arrangement may exist. A fragment that is no step's reactant has seldom had such a start.", "Of 161 random states and tops on covered faces, a search twice as long from another seed found one lower by over 0.1 eV for 29 (18%), by 1.12 eV at most, and only a higher one for 25. It found one for 1 of the 2 that had none.", "In 14 random cases with no spin in the narrower cells, VASP's r²SCAN+rVV10 gave the saddles' heights over their two ends within 0.008 eV of this program's on average (1.0% of their mean size), and 0.04 eV at worst."], "outcome": "The top is a saddle that was converged on DFT's forces, with a negative curvature along its mode. DFT relaxations from its two sides gave the structures before and after it. Those could stop at 0.05 eV/Å, so either may be a shelf and no true minimum.", "top_above_the_reactants_eV": {"covered": {"rev-vdW-DF2": 0.69, "r²SCAN+rVV10": 0.79, "optB88-vdW": 0.66, "RPBE": 0.26, "range": "0.53 eV, 88% of their mean size (0.13 eV without RPBE)"}, "clean": {"rev-vdW-DF2": 0.33, "r²SCAN+rVV10": 0.34, "optB88-vdW": 0.36, "RPBE": 0.39}}, "top_above_the_free_molecule_eV": {"covered": {"rev-vdW-DF2": -1.67, "r²SCAN+rVV10": -2.31, "optB88-vdW": -1.74, "RPBE": 1.77, "range": "4.08 eV, 218% of their mean size (0.64 eV without RPBE)", "signs": "differ, but only by RPBE's"}, "clean": {"rev-vdW-DF2": -3.79, "r²SCAN+rVV10": -4.43, "optB88-vdW": -3.72, "RPBE": -1.3}}, "rise_of_the_top_from_the_clean_face_eV": {"rev-vdW-DF2": 2.12, "r²SCAN+rVV10": 2.12, "optB88-vdW": 1.98, "RPBE": 3.07, "range": "1.09 eV, 47% of their mean size (0.14 eV without RPBE)", "signs": "agree"}, "entrance": "PET-MAD pressed the molecule through the layer onto the slab and lifted it off in several ways, and DFT relaxed only the highest point of the lowest one or two, with the height of its centre held and springs that keep its bonds from stretching far, which can raise it. A point whose layer then moved by over 0.8 Å is passed over, so the easiest way in may be lower. It lay 4.8 Å from the slab, and at -0.30 eV against the free molecule in rev-vdW-DF2. So no clear barrier over the gas was seen, but the potential may hide one further in.", "rates": {"about": "By transition-state theory, at kT/h over the highest in free energy of the top and the two sides, with no tunnelling, diffusion or count of equivalent paths. Where two fragments meet, a constant is per site, and is to be multiplied by both coverages. The adsorbate's atoms vibrate harmonically on a rigid slab, with imaginary modes and those under 50 cm⁻¹ raised to that, which understates the entropy of what is loosely bound. They leave out the layer's own vibrations and the entropy of its arrangements. The products apart have no energy here, so no rise to them is counted.", "°C": [200, 300, 400], "forward": {"rev-vdW-DF2_zero_point_change_to_the_top_eV": -0.01, "rev-vdW-DF2_prefactor_over_the_top_at_300_°C_per_s": "1.1e+13", "log10_rate_constant_per_s": {"rev-vdW-DF2": [5.8, 7.1, 8.0], "r²SCAN+rVV10": [4.7, 6.2, 7.2], "optB88-vdW": [6.1, 7.3, 8.2], "RPBE": [10.3, 10.8, 11.2], "range": [5.6, 4.6, 4.0], "range_without_RPBE": [1.4, 1.1, 1.0]}}, "from_the_gas": {"about": "Of an ideal gas that is trapped at every collision, and then either leaves or takes this step, on 15 sites a nm². It assumes a free way to where the path begins, which may be a ready hole in the layer, so the real chance may be orders of magnitude lower.", "collisions_per_site_and_s_at_10_Pa": [5000.0, 4600.0, 4200.0], "log10_chance_per_collision_if_the_way_in_is_free": {"rev-vdW-DF2": [0.0, 0.0, 0.0], "r²SCAN+rVV10": [0.0, 0.0, 0.0], "optB88-vdW": [0.0, 0.0, 0.0], "RPBE": [-25.6, -22.3, -19.9], "range": [25.6, 22.3, 19.9], "range_without_RPBE": [0.0, 0.0, 0.0]}}}, "in_rev-vdW-DF2": {"apart": {"Rh(acac)(CO)2*": "Rh to 4 Rh; O to 1 Rh; C to 1 Rh (×3)"}, "along_the_path": {"before": {"eV_against_the_top_on_the_structures_mesh": -0.18, "parting_Rh1–O7_Å": 2.23, "bonded": "Rh to 5 Rh; C to 1 Rh (×3); O to 1 Rh"}, "top": {"eV_against_the_top_on_the_structures_mesh": 0.0, "parting_Rh1–O7_Å": 2.82, "bonded": "Rh to 5 Rh; C to 1 Rh (×3); O to 1 Rh"}, "after": {"eV_against_the_top_on_the_structures_mesh": -0.03, "parting_Rh1–O7_Å": 3.17, "bonded": "Rh to 5 Rh; O to 1 Rh (×2); C to 1 Rh (×3)"}}, "at_the_top": {"bonds_to_the_slab_Å": {"Rh1–Rh(s)": [2.65, 2.7, 2.71, 2.74, 2.75], "C8–Rh(s)": [2.16], "O15–Rh(s)": [2.13], "C16–Rh(s)": [2.03], "C18–Rh(s)": [2.0]}, "own_bonds_Å": {"C2–C6": 1.5, "C6–O7": 1.25, "C6–C8": 1.48, "C8–C10": 1.48, "C10–C11": 1.49, "C10–O15": 1.25, "Rh1–C16": 2.0, "C16–O17": 1.17, "Rh1–C18": 2.02, "C18–O19": 1.17}, "bader_charge_e": -0.2, "bader_charges_e": {"Rh1": 0.27, "C2": -0.0, "C6": 0.85, "O7": -1.08, "C8": -0.15, "C10": 0.85, "C11": 0.01, "O15": -1.05, "C16": 0.88, "O17": -1.04, "C18": 0.87, "O19": -1.05}, "work_function_eV": {"the_layer_alone": 6.81, "with_it": 5.97}, "wavenumbers_cm-1": "46i 44 74 92 95 100 117 125 128 143 153 169 183 187 206 211 223 259 314 324 346 371 396 409 428 443 505 555 589 654 832 889 941 970 982 1005 1025 1156 1189 1287 1335 1337 1391 1400 1411 1418 1501 1536 1840 1868 2936 2942 2996 3021 3026 3058 3084", "to_the_nearest_spectators_Å": ["H3–O(l) 2.48", "O15–C(l) 2.72", "C18–C(l) 2.87"], "structure_Å": "Rh1 0.00 0.00 0.69; C2 2.22 -0.80 3.31; H3 2.16 -1.84 2.95; H4 1.21 -0.41 3.50; H5 2.78 -0.83 4.26; C6 2.95 0.04 2.32; O7 2.38 1.03 1.80; C8 4.34 -0.34 2.01; H9 4.62 -1.27 2.52; C10 5.34 0.72 2.26; C11 6.32 0.56 3.38; H12 5.77 0.71 4.32; H13 7.13 1.30 3.31; H14 6.73 -0.46 3.40; O15 5.35 1.80 1.62; C16 -1.31 1.15 1.69; O17 -1.30 1.60 2.76; C18 -0.79 -1.64 1.59; O19 -0.68 -2.10 2.66; Rh(s) -0.34 1.31 -1.66; Rh(s) 0.17 -1.31 -1.67; Rh(s) 2.06 0.43 -0.93; Rh(s) -2.51 0.92 0.07; Rh(s) -1.93 -1.79 -0.04; Rh(s) 4.38 -0.48 -0.14; Rh(s) 3.89 2.15 0.11; O(l) 1.43 -3.67 1.44; C(l) 3.44 3.73 1.49; C(l) -3.47 -0.80 1.02"}}, "notes": ["Rh(acac)(CO)2* is bound differently on the clean face (Rh to 5 Rh; C to 1 Rh (×4); O to 1 Rh), so the two faces' values are of unlike states.", "In RPBE the reactant lies above the free molecule at this structure, so barriers and rates from that state mean little there."], "doubts": ["Some of these results are doubtful; see the notes after them."], "notes_on_the_results": {"doubts": ["In rev-vdW-DF2 1 of 4 starts of Rh(acac)(CO)2* on the clean face didn't stay as they were. The lowest of those became Rh(CO)2* + acac*, 0.12 eV above the given state, which may be short-lived."]}, "run_times": ["a search for a fragment's layers with the learned potential PET-MAD (192 atoms): 8,826 s on 16 vCPUs (AMD EPYC).", "anneals by molecular dynamics, and relaxations with a learned potential, and not DFT (146 atoms): 90 s on one shared H100.", "relaxations with a learned potential, and not DFT (146 atoms): 2 s on one shared H100.", "rev-vdW-DF2 relaxation of a slab in our DFT code, 4 runs (146 atoms): 480 to 1,630 s each on 16 vCPUs (AMD EPYC, Intel Xeon).", "rev-vdW-DF2 single point on a slab in our DFT code, with a search for lower electronic states, 3 runs (146 to 165 atoms): 99 to 675 s each on 16 vCPUs (AMD EPYC).", "a search for a fragment's poses with the learned potential PET-MAD (139 atoms): 3,002 s on 16 vCPUs (Intel Xeon).", "a search for a step's saddles with the learned potential PET-MAD, 2 runs (139 to 165 atoms): 3,869 to 3,908 s each on 16 vCPUs (AMD EPYC, Intel Xeon).", "a search for a fragment's poses among spectators with the learned potential PET-MAD (165 atoms): 2,205 s on 16 vCPUs (AMD EPYC).", "rev-vdW-DF2 search for a saddle and its ends in our DFT code, with the learned potential PET-MAD choosing the steps (165 atoms): 5,011 s on 16 vCPUs (Intel Xeon).", "r²SCAN+rVV10 single point on a slab in our DFT code, with a search for lower electronic states, 2 runs (146 to 165 atoms): 263 to 319 s each on 16 vCPUs (AMD EPYC).", "optB88-vdW single point on a slab in our DFT code, with a search for lower electronic states, 2 runs (146 to 165 atoms): 94 to 268 s each on 16 vCPUs (AMD EPYC, Intel Xeon).", "RPBE single point on a slab in our DFT code, with a search for lower electronic states, 2 runs (146 to 165 atoms): 125 to 132 s each on 16 vCPUs (AMD EPYC, Intel Xeon).", "rev-vdW-DF2 force constants of an adsorbate by finite differences in our DFT code, 4 runs (165 atoms): 1,645 to 6,898 s each on 16 vCPUs (AMD EPYC, Intel Xeon)."]}